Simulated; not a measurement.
{"material": "amorphous BaTiO₃ on GaN", "family": "amorphous insulators on GaN and silicon carbide", "design": {"channel": "GaN", "host": "Ti", "guest": "Ba", "share": 0.5, "nitrogen": 0}, "what": "band alignment of amorphous BaTiO₃ on GaN(0001)", "method": "The line-up is the mean of 10 stacks in r²SCAN, and the insulator's edges are the median of 6 vibrating cells in dielectric-dependent PBE0. All were quenched with the learned potential PET-MAD. The channel's edges are HSE06's, with spin–orbit coupling. The code is our DFT code, but for the channel's lattice and spin–orbit shift and the permittivity, which are VASP's. The interfaces are abrupt, with no interlayer. A stack has a gap if r²SCAN gives it over 0.3 eV at its one k-point. The others are averaged in, and the barriers are unsound if they are the majority. The optical permittivity is from r²SCAN in VASP.", "check_against_measurements": {"summary": "Barriers for holes were compared with 18 photoemission values from three groups, mostly of simple oxides on GaN. A change of insulator within one group's values was 0.63 eV off, against 1.03 eV for predicting no change, but among the metal oxides alone it was hardly better than predicting no change. Barriers for electrons failed the same check (1.6 eV off, no better than no change), and oxynitrides, the interface's own dipole and the other properties are unchecked.", "properties": {"barrier for holes": {"bar": "missed, with an error in a change of 0.63 eV, where 0.5 was allowed and predicting no change gives 1.03", "least_change_taken_as_resolved": "0.65 eV"}}, "failed": {"barrier for electrons": "an error in a change of 1.63 eV, against a bar of 0.50 and 1.60 for predicting no change"}}, "known_limit": "Against 12 measured cases on GaN and SiC, ten of this method's conduction edges were within about 0.8 eV, as often high as low. MgO's was about 3 eV too low, and that of an oxide of Al and Ti 1.5 eV too high. So a change in the barrier for electrons between insulators was no better than predicting none.", "caveats": ["By our own rule, a cell is partly crystallised if its cations' strongest Bragg peak is over half a perfect crystal's. Glassy ones have 0.15 to 0.4 of it, and some lie between.", "The hybrid's gaps of these glasses can miss those of real films by about 2 eV either way. Silica's is 9.9 eV against a measured 8.9 (Afanas'ev and Stesmans, 2000), and MgO's barriers on GaN are 2.3 eV for holes and 0.1 for electrons, against a measured 1.2 and 2.8 (Supardan and colleagues, 2019)."], "against_photoemission": "This very pair wasn't compared. In the check's TiO₂ on GaN, the insulator's conduction edge over the channel's valence edge is 0.53 eV above one group's measured value, and the barrier for holes is 0.34 eV above one group's measured value. This design may miss by another amount.", "percent_of_stacks_with_a_gap": 100.0, "channel_gap_ev": 3.154, "values": {"electron_barrier_ev": 1.904, "hole_barrier_ev": 0.831, "insulator_gap_ev": 5.89, "density_g_cm3": 4.274, "optical_permittivity": 3.422}, "standard_errors_of_sampling": {"electron_barrier_ev": 0.139, "hole_barrier_ev": 0.221, "insulator_gap_ev": 0.212, "density_g_cm3": 0.039, "optical_permittivity": 0.039}, "partly_crystallised_but_counted_with_the_rest": {"stacks": "0 of 10", "cells_of_the_glass": "0 of 6"}, "definitions": "The barrier for holes is the channel's valence edge less the insulator's, and that for electrons is the insulator's conduction edge less the channel's. By our own rule, the glass's valence edge passes over one filled level for every 20 anions, which in oxides usually puts it 0.2 to 0.7 eV under the highest, and with nitrogen can put it further. Its conduction edge passes over up to as many empty levels that are spread over fewer than ten atoms.", "run_times": ["r²SCAN and HSE06 on the channel's crystal in our DFT code (4 atoms): 11 s on 16 vCPUs (Intel Xeon).", "melt, quench and vibrations of the glass with PET-MAD, 6 runs (100 atoms): 1,839 to 3,179 s each on 4 vCPUs (AMD EPYC).", "r²SCAN relaxation of the glass in our DFT code, 6 runs (100 atoms): 161 to 1,033 s each on 16 vCPUs (AMD EPYC, Intel Xeon).", "levels of the glass in our DFT code, once with HSE06 and twice with dielectric-dependent PBE0, 6 runs (100 atoms): 462 to 707 s each on 16 vCPUs (AMD EPYC, Intel Xeon).", "melt and quench of the insulator on the channel with PET-MAD, 10 runs (277 atoms): 1,230 to 12,108 s each on 16 vCPUs (AMD EPYC, Intel Xeon).", "r²SCAN relaxation of the stack in our DFT code, 10 runs (367 atoms): 346 to 1,459 s each on 16 vCPUs (AMD EPYC, Intel Xeon)."]}